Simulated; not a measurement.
{"formula": "RbNa2AuO2", "space_group": "Pnnm", "property": "dielectric response", "method": {"name": "r²SCAN perturbation theory, at 0 K", "program": "dft", "known_error": "In our tests against measurements, in r²SCAN, electronic permittivities under 5, in transition metals' compounds, were typically 10% off (4 crystals), and static ones under 20 were 4% off (85, mostly measured at room temperature)."}, "notes": ["The indices and the reflectance, at normal incidence, hold well below the gap and above the vibrations, and the polarisability is by Clausius and Mossotti's relation. A single permittivity is a mean over directions, and the single index and the reflectance follow from the mean electronic permittivity. The principal indices are listed lowest first, and the birefringence is their spread.", "Tensors have x along a and y in the plane of a and b, and a Born tensor is that of the atom at its site's listed position, with a row for each direction of the field.", "The listed frequencies are harmonic, at Γ and transverse, with each degenerate set given once. Stability away from Γ wasn't calculated.", "The values leave out spin–orbit coupling.", "The remaining notes are on the crystal's structure and ground state.", "In our tests on compounds of Rh, Ir, Pd, Pt or Au with oxygen or a halogen, the gap in r²SCAN was typically 30 to 50% narrower than HSE06's, which may itself be too wide.", "With spin–orbit coupling a gap in r²SCAN is usually too narrow, so it needn't be nearer the real one than the gap without."], "values": {"static_permittivity": 9.79, "electronic_permittivity": 3.37, "ionic_permittivity": 6.41, "refractive_index": 1.84, "principal_refractive_indices": [1.8, 1.833, 1.878], "birefringence": 0.077, "reflectance_below_the_gap": 0.087, "electronic_polarisability_Å3_per_formula_unit": 11.9, "static_permittivity_tensor": [[8.3, 0, 0], [0, 15.4, 0], [0, 0, 5.65]], "electronic_permittivity_tensor": [[3.36, 0, 0], [0, 3.53, 0], [0, 0, 3.24]], "born_charges_e": [{"site": "Rb", "mean": 1.2, "tensor": [[1.39, 0.31, 0], [-0.01, 0.96, 0], [0, 0, 1.23]]}, {"site": "Na", "mean": 1.07, "tensor": [[0.97, 0, 0], [0.1, 1.21, 0], [0, 0, 1.03]]}, {"site": "Au", "mean": 0.06, "tensor": [[0.29, 1.58, 0], [1.64, 0.96, 0], [0, 0, -1.06]]}, {"site": "O", "mean": -1.7, "tensor": [[-1.82, -0.68, 0], [-0.85, -2.17, 0], [0, 0, -1.11]]}], "infrared_active_frequencies_cm-1": [40, 54, 56, 83, 87, 102, 109, 135, 155, 158, 185, 246, 277, 283, 339, 543, 580], "permittivity_that_each_adds": [2.77, 0.02, 0.6, 0.29, 0.45, 0.0, 0.37, 0.21, 0.05, 0.35, 0.05, 0.0, 0.25, 0.24, 0.3, 0.3, 0.16], "other_optical_frequencies_cm-1": [61, 81, 102, 103, 154, 161, 164, 181, 217, 260, 299, 311, 311, 339, 590, 610], "highest_polar_longitudinal_frequency_cm-1": 624}, "structure": {"cell": {"a": 5.631, "b": 9.89, "c": 4.046}, "sites": [["Rb", "2a", 0, 0, 0], ["Na", "4g", 0.4334, 0.2267, 0], ["Au", "2c", 0, 0.5, 0], ["O", "4g", 0.2249, 0.658, 0]], "relaxed_in": "r²SCAN", "starting_structure": "a measured one from the Crystallography Open Database"}, "ground_state": {"method": "r²SCAN", "program": "dft", "energy_above_hull_meV_per_atom": 0, "magnetic_order": "none"}, "notes_on_the_results": {"notes": ["Of the 6.41 that the ions add to the mean permittivity, 2.77 comes from the vibration at 40 cm⁻¹ (kinetic energy 57% Rb and 39% Au) and 0.60 from that at 56 cm⁻¹ (72% Au and 21% Na). The polar vibrations' mean frequency, weighted by what each adds and taken over inverse squares, is 55 cm⁻¹.", "The lowest optical vibration's kinetic energy is 57% Rb and 39% Au, and the highest one's 98% O.", "The structure's symmetry forbids piezoelectricity."]}, "run_times": {"this_property": ["r²SCAN DFPT Γ-point phonons, permittivity and Born charges with their ground state (12 atoms, 60 k-points, further k-points of its own for the field's response): 44 s on 16 vCPUs (AMD EPYC)."]}}